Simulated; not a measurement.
{"formula": "Na2TlInS4", "space_group": "P2/m", "property": "refractive index and optical absorption", "method": {"name": "r²SCAN by independent particles, moved to HSE06's gap, without excitons, local fields, phonons or spin–orbit coupling", "program": "dft", "known_error": "In our tests on 54 crystals with direct gaps over 1.2 eV, it missed the refractive index measured below the gap by 3% on average, while Abbe numbers were about a quarter too high, and absorption near the edge was often only half the measured."}, "notes": ["If p, d or f levels of Tl form a band edge, spin–orbit coupling mixes them, which can brighten a weak or forbidden transition, though not one that parity forbids, and can shrink the spread between polarisations.", "The onsets share the error of HSE06's gap. In our tests on 150 semiconductors to which it gave 1 to 4 eV, HSE06 missed the measured gap by 0.3 eV on average, and was up to about 1 eV too narrow in ionic ones.", "Coordinates of k are in the reciprocal axes of the conventional cell."], "caution": "Some of these results are doubtful; see the notes after them.", "structure": {"cell": {"a": 6.715, "b": 3.869, "c": 7.025, "beta": 108.6}, "sites": [["Na", "1a", 0, 0, 0], ["Na", "1e", 0.5, 0.5, 0], ["Tl", "1f", 0, 0.5, 0.5], ["In", "1g", 0.5, 0, 0.5], ["S", "2m", 0.2487, 0, 0.7246], ["S", "2n", 0.2662, 0.5, 0.2771]], "relaxed_in": "r²SCAN", "starting_structure": "a calculated one from the Alexandria database"}, "values": {"refractive_index_at_long_wavelengths": 2.5, "electronic_permittivity": 6.26, "refractive_index_at_589_nm": 2.77, "refractive_index_at_589_nm_by_polarisation": {"perpendicular to the ab plane": 2.62, "along b": 2.82, "along a": 2.85}, "birefringence_at_long_wavelengths": 0.147, "birefringence_at_589_nm": 0.229, "abbe_number": null, "onset_of_direct_absorption_at_1_per_μm_eV": 2.2, "onset_above_band_gap_eV": 0.68, "onset_of_direct_absorption_at_10_per_μm_eV": 3.24, "direct_absorption_at_589_nm_per_μm": 0.61, "efficiency_of_an_ideal_solar_cell_0.5_μm_thick_by_direct_absorption_percent": 14.3}, "ground_state": {"method": "r²SCAN", "program": "dft", "energy_above_hull_meV_per_atom": 6, "magnetic_order": "none"}, "notes_on_the_results": {"notes": ["Every transition is moved up by 0.50 eV, which makes the least direct gap 1.64 eV, as in HSE06. The band gap in HSE06 is 1.52 eV, and without phonons nothing is absorbed between the two.", "The transition across r²SCAN's least direct gap, at the zone-boundary point k = (0.5, 0.5, −0.5), is forbidden or nearly so: its Kane energy 2|p|²/m is under 0.01 eV. The first transition at that point whose mean Kane energy is 1 eV or more lies 1.62 eV higher.", "Direct absorption that is under 1 per μm, but can still matter in a thick piece, begins at the least direct gap of 1.64 eV.", "Some polarisation reaches 1 per μm at 2.08 eV, and at 2.25 eV all of them do, a spread of 0.17 eV. The first polarisation lies at 3° from a and the last nearly perpendicular to the ab plane, 89° apart.", "Up to 9 eV, the mean ε₂, smoothed by 0.1 eV, has peaks of 7.9 at 4.1 eV, 8.9 at 5.9 eV and 6.9 at 8.2 eV.", "Light of 589 nm lies above the direct gap, so the index there is the real part of a complex one, which we haven't tested and which can change fast with the wavelength. The mean index rises by 0.1533 from 656 to 486 nm, for an Abbe number of 11.5, which doesn't count, since the crystal absorbs at or near those wavelengths.", "Sunlight (AM1.5G) offers 28.4 mA/cm² above the band gap of 1.52 eV, of which a film 500 nm thick on a mirror, with no reflection at its front, absorbs 13.0 by direct transitions. With only the radiative loss of a perfect absorber with that gap, a film's efficiency would be 14.3%.", "The remaining notes are on the crystal's structure and ground state.", "Without spin–orbit coupling, a narrow gap in r²SCAN of a compound of Sb, Te, Hg or Tl can be too wide as well as too narrow."]}, "run_times": {"this_property": ["HSE06 single point with band energies (8 atoms, 96 k-points, bands at 5 k-points): 10 s on 16 vCPUs (AMD EPYC).", "r²SCAN single point with independent-particle optics (8 atoms, 96 k-points, 24-point k-mesh for the optics, 68 bands, k·p interpolation between the k-points): 50 s on 4 vCPUs (Intel Xeon).", "r²SCAN single point with independent-particle optics (8 atoms, 96 k-points, 1 k-point for the optics, 13 empty bands): 22 s on 4 vCPUs (Intel Xeon).", "Together these used 7.5 vCPU-minutes."]}}